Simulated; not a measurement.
{"formula": "LiZnPO4", "space_group": "Cc", "property": "relaxed structure and ground state", "method": {"name": "r²SCAN+D3", "program": "dft", "in_general": "The crystal is relaxed with density functional theory in a plane-wave PAW code, using r²SCAN+D3, with spin. That is r²SCAN, a meta-GGA functional, with the D3(BJ) correction for dispersion forces. DFT starts from a learned potential's guess (PET-MAD or PET-OMat) where that lies near the starting structure, and from the starting structure too where the guess goes far. A few collinear magnetic orders are tried wherever a moment survives, and the relaxation keeps the starting symmetry unless such an order lowers it. All this is at 0 K, for perfectly ordered crystals, without zero-point energy, spin–orbit coupling or a Hubbard U. D3 adds an attraction between pairs of atoms, whose strength goes by their elements and their numbers of neighbours. It is used with Becke–Johnson damping and without its three-body term. D4 has one, but its pair terms differ too, since they depend on charges and have other fitted numbers. In the binding between layers, chains or molecules, that difference outweighed the triples in about half of 38 crystals that we compared. For some elements the pairs' strength can change abruptly with the number of neighbours, which put steps of up to 75 meV per atom in the energies of their measured crystals as we scaled the cells. Such steps turned up with Cr, Mn, Fe, Co, Ni, Ge, Mo, Tc, Ru, Pd, In, Sn, W, Re, Tl and Pb, though seldom with some of them."}, "values": {"volume_Å3_per_atom": 11.71, "density_g_per_cm3": 3.39, "formation_energy_eV_per_atom": -2.349, "band_gap_eV": 5.04, "least_direct_gap_eV": 5.08, "magnetic_order": "none"}, "structure": {"cell": {"a": 17.161, "b": 9.676, "c": 16.943, "beta": 111.14}, "sites": [["Li", "4a", 0, 0.0361, 0], ["Li", "4a", 0.0271, 0.4343, 0.4984], ["Li", "4a", 0.0366, 0.3223, 0.7477], ["Li", "4a", 0.0681, 0.2088, 0.2488], ["Li", "4a", 0.2465, 0.2894, 0.9988], ["Li", "4a", 0.2806, 0.1885, 0.4985], ["Li", "4a", 0.2871, 0.0731, 0.7483], ["Li", "4a", 0.3174, 0.458, 0.2492], ["Zn", "4a", 0.1207, 0.2103, 0.6234], ["Zn", "4a", 0.1533, 0.3205, 0.1234], ["Zn", "4a", 0.1623, 0.4334, 0.3726], ["Zn", "4a", 0.1882, 0.0375, 0.8723], ["Zn", "4a", 0.3713, 0.0389, 0.1227], ["Zn", "4a", 0.4026, 0.4268, 0.6237], ["Zn", "4a", 0.41, 0.3137, 0.8726], ["Zn", "4a", 0.4412, 0.2105, 0.3727], ["P", "4a", 0.1883, 0.0351, 0.0607], ["P", "4a", 0.2168, 0.4332, 0.5624], ["P", "4a", 0.2211, 0.3156, 0.8096], ["P", "4a", 0.2522, 0.2131, 0.3112], ["P", "4a", 0.4362, 0.2863, 0.0604], ["P", "4a", 0.4683, 0.1837, 0.5624], ["P", "4a", 0.4729, 0.0663, 0.8091], ["P", "4a", 0.5003, 0.4649, 0.3112], ["O", "4a", 0.014, 0.1917, 0.8251], ["O", "4a", 0.0149, 0.2465, 0.6384], ["O", "4a", 0.0443, 0.4114, 0.0786], ["O", "4a", 0.0521, 0.3464, 0.3254], ["O", "4a", 0.0776, 0.0261, 0.2983], ["O", "4a", 0.1113, 0.0277, 0.5731], ["O", "4a", 0.1378, 0.346, 0.5467], ["O", "4a", 0.1462, 0.4137, 0.7918], ["O", "4a", 0.1728, 0.247, 0.2344], ["O", "4a", 0.1736, 0.1912, 0.0448], ["O", "4a", 0.202, 0.4767, 0.9831], ["O", "4a", 0.2054, 0.0301, 0.4856], ["O", "4a", 0.2063, 0.2171, 0.7343], ["O", "4a", 0.2316, 0.2248, 0.8877], ["O", "4a", 0.2341, 0.4691, 0.1386], ["O", "4a", 0.2399, 0.2782, 0.3891], ["O", "4a", 0.2636, 0.0563, 0.3256], ["O", "4a", 0.2663, 0.0063, 0.1403], ["O", "4a", 0.293, 0.3383, 0.5788], ["O", "4a", 0.3006, 0.4024, 0.8263], ["O", "4a", 0.3297, 0.2718, 0.2976], ["O", "4a", 0.3594, 0.2239, 0.0734], ["O", "4a", 0.3892, 0.0961, 0.5455], ["O", "4a", 0.3974, 0.163, 0.7916], ["O", "4a", 0.4213, 0.5034, 0.7337], ["O", "4a", 0.4238, 0.4431, 0.046], ["O", "4a", 0.4502, 0.2238, 0.9828], ["O", "4a", 0.4571, 0.0328, 0.2339], ["O", "4a", 0.456, 0.2775, 0.4853], ["O", "4a", 0.4855, 0.0233, 0.3883], ["O", "4a", 0.4857, 0.4714, 0.8882], ["O", "4a", 0.4841, 0.2789, 0.6396]], "relaxed_in": "r²SCAN+D3", "starting_structure": "a measured one from the Crystallography Open Database", "before_relaxation": {"space_group": "Cc", "cell": {"a": 17.266, "b": 9.738, "c": 17.092, "beta": 111.03}, "sites": [["Li", "4a", 0, 0.031, 0], ["Li", "4a", 0.0293, 0.44, 0.4989], ["Li", "4a", 0.0356, 0.319, 0.7464], ["Li", "4a", 0.0679, 0.215, 0.2484], ["Li", "4a", 0.2471, 0.285, 0.9992], ["Li", "4a", 0.2838, 0.191, 0.4938], ["Li", "4a", 0.2854, 0.071, 0.7476], ["Li", "4a", 0.3157, 0.46, 0.2483], ["Zn", "4a", 0.1221, 0.2136, 0.6281], ["Zn", "4a", 0.1544, 0.3172, 0.1271], ["Zn", "4a", 0.1615, 0.4375, 0.3762], ["Zn", "4a", 0.187, 0.0344, 0.8756], ["Zn", "4a", 0.3726, 0.036, 0.1266], ["Zn", "4a", 0.4036, 0.4303, 0.6276], ["Zn", "4a", 0.4088, 0.3107, 0.8759], ["Zn", "4a", 0.4402, 0.2149, 0.3765], ["P", "4a", 0.1895, 0.0307, 0.0626], ["P", "4a", 0.2177, 0.4367, 0.5641], ["P", "4a", 0.2205, 0.3113, 0.8123], ["P", "4a", 0.2504, 0.2164, 0.3139], ["P", "4a", 0.4376, 0.283, 0.0622], ["P", "4a", 0.4686, 0.188, 0.5646], ["P", "4a", 0.4713, 0.0624, 0.8121], ["P", "4a", 0.4988, 0.4687, 0.3136], ["O", "4a", 0.0114, 0.1869, 0.8271], ["O", "4a", 0.0153, 0.2495, 0.6387], ["O", "4a", 0.0448, 0.4043, 0.0798], ["O", "4a", 0.0503, 0.352, 0.3279], ["O", "4a", 0.0768, 0.0291, 0.3028], ["O", "4a", 0.1136, 0.0322, 0.5742], ["O", "4a", 0.1401, 0.3489, 0.5498], ["O", "4a", 0.1464, 0.4101, 0.7956], ["O", "4a", 0.1727, 0.2503, 0.2373], ["O", "4a", 0.1744, 0.1859, 0.0493], ["O", "4a", 0.2001, 0.472, 0.9823], ["O", "4a", 0.2051, 0.033, 0.4848], ["O", "4a", 0.2047, 0.2149, 0.737], ["O", "4a", 0.2314, 0.217, 0.8909], ["O", "4a", 0.2351, 0.465, 0.1395], ["O", "4a", 0.2383, 0.283, 0.3922], ["O", "4a", 0.2611, 0.0607, 0.3275], ["O", "4a", 0.2669, 0.0009, 0.141], ["O", "4a", 0.2934, 0.3449, 0.5796], ["O", "4a", 0.2993, 0.397, 0.8293], ["O", "4a", 0.328, 0.2743, 0.3016], ["O", "4a", 0.361, 0.2195, 0.0747], ["O", "4a", 0.391, 0.1002, 0.5491], ["O", "4a", 0.3967, 0.1595, 0.7953], ["O", "4a", 0.4207, 0.4997, 0.7369], ["O", "4a", 0.4252, 0.4388, 0.0495], ["O", "4a", 0.453, 0.226, 0.9884], ["O", "4a", 0.4561, 0.0346, 0.237], ["O", "4a", 0.4561, 0.277, 0.4912], ["O", "4a", 0.4825, 0.024, 0.3884], ["O", "4a", 0.4821, 0.473, 0.888], ["O", "4a", 0.4835, 0.2826, 0.6402]]}}, "measured": ["The calculation began from the structure of COD 1529902 (Comptes Rendus Hebdomadaires des Seances de l'Academie des Sciences, Serie C, Sciences Chimiques (1966-) 309 199 1989)."], "notes_on_the_results": {"notes": ["Relaxed LiZnPO₄: space group Cc, 112 atoms in the primitive cell, 11.71 Å³ per atom, 3.39 g/cm³", "Neighbours: Li1, Li2, Li5, Li6 and Li8 have 4 O at 1.91 to 2.00 Å [LiO₄ tetrahedron, angles 99 to 129°]. Li3, Li4 and Li7 have 4 O at 1.90 to 1.97 Å [LiO₄ tetrahedron, angles 103 to 116°]. Zn1, Zn2, Zn3, Zn4, Zn5, Zn6, Zn7 and Zn8 have 4 O at 1.92 to 1.97 Å [ZnO₄ tetrahedron, angles 100 to 128°]. P1, P2, P3, P4, P5, P6, P7 and P8 have 4 O at 1.54 to 1.55 Å. O1, O2, O3, O4, O5, O6, O7, O8, O9, O10, O11, O12, O13, O14, O15, O16, O17, O18, O19, O20, O21, O22, O23, O24, O25, O26, O27, O28, O29, O30, O31 and O32 have 1 P at 1.54 to 1.55 Å, 1 Zn at 1.92 to 1.97 Å and 1 Li at 1.90 to 2.00 Å. The shortest Li–Zn distance is 3.04 Å.", "Formation energy: −2.349 eV per atom, from bcc Li (space group Im-3m), hcp Zn (space group P6_3/mmc), black P (space group Cmce; measured enthalpies usually start from red P or else from white P, which lies higher) and O₂ molecules.", "Magnetism: no moments survive from a start with parallel spins.", "Band gap (r²SCAN+D3): 5.04 eV, indirect, from a point near k = (0, 0.4, 0) to Γ. At their nearest, the two edges' k-points lie 0.26 Å⁻¹ apart. The least direct gap is 5.08 eV, at Γ. Here k is in the reciprocal axes of the conventional cell."]}, "run_times": {"this_calculation": ["The learned potential PET-MAD, first guess at the structure, which DFT may not use (112 atoms): 46 s on 4 vCPUs (AMD EPYC).", "r²SCAN+D3 single point, 2 runs (112 atoms): 77 s (32 k-points) and 94 s (15 k-points, spin-polarised) on 16 vCPUs (Intel Xeon).", "r²SCAN+D3 relaxation (112 atoms, 15 k-points, 6 steps): 78 s on 16 vCPUs (Intel Xeon).", "r²SCAN+D3 single point with band energies, 2 runs (112 atoms, 15 k-points): 2.3 min (bands at 41 k-points) and 3.4 min (bands at 21 k-points) on 16 vCPUs.", "s-dftd3, D3 dispersion energies at several volumes (112 atoms): 1 s on 4 vCPUs (AMD EPYC).", "Together these used 2.7 vCPU-hours."]}}